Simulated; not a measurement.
{"series": "on α-cristobalite SiO₂(101) with 4.9 single silanols per nm²: first Sn(NMe₂)₄ binds at O–H and loses NMe₂ as HNMe₂; and in this step H₂O replaces the grafted group's NMe₂ with OH, releasing HNMe₂, with or without a helper, whose own adsorption counts in energies from the gas", "what_changes": "the helping molecule", "about": "These values are gathered from the members' own records, and the series may have further members that aren't given here. A pair of members is compared in the methods that have both. The methods disagree on it if two put it in opposite orders, each by more than any stated margin, and it's otherwise too close to tell if one is within that margin. Signs are counted likewise. A percentage is null where the mean size is within the margin. Agreement between methods doesn't show that they're right.", "quantities": [{"quantity": "the barrier from the lowest earlier minimum on the surface to the saddle, in eV", "methods_and_checks": ["Plane-wave PAW DFT on slabs in the DFT code, with no zero-point terms. A learned potential proposed the structures, r²SCAN+rVV10 converged them, and any other method is a single point on those. This sort of step missed our check against measurements. Against 4 measured apparent activation energies, of silanes with silica's OH and of water with Al–CH₃, with zero-point terms added, r²SCAN+rVV10 was off by 0.27 eV on average (31% of their mean size), and too low in 2. On the same structures the error was 0.26 eV (30%) in HSE06-D3(BJ), 0.28 eV (33%) in rev-vdW-DF2, 0.48 eV (56%) in RPBE. Of 5 differences over 0.3 eV between those cases, r²SCAN+rVV10 had the right sign in 3, and was off by 0.45 eV (55%) on average. One reference was measured in supercritical CO₂, and one is our slope through two measured rates. No barrier of a metal precursor, or on a nitride, was checked. As a rough test of energies, one molecule's ligand exchanges in r²SCAN+rVV10 released this share of a whole cycle's measured heat, which includes the film's condensation: 72% for Al₂O₃. RPBE has no dispersion term, so can put a state that dispersion binds, as it does a large adsorbed molecule, far too high. The methods' agreement is therefore also counted without it. A value “on a cluster” is a hybrid's on the slab, corrected to the named method on a cluster that is cut from it, and so isn't independent of that hybrid's."], "members": [{"member": "none", "note": "Its own record lists a doubt.", "r²SCAN+rVV10": 0.17, "CCSD(T) on a cluster": 0.4, "HSE06-D3(BJ)": 0.32, "rev-vdW-DF2": 0.22, "RPBE": 0.48, "ωB97M-V": 0.35}, {"member": "one H₂O from the gas, which passes the proton on", "r²SCAN+rVV10": 0.11, "CCSD(T) on a cluster": 0.36, "HSE06-D3(BJ)": 0.34, "rev-vdW-DF2": 0.19, "RPBE": 0.65, "ωB97M-V": 0.3}], "agreement": {"margin": 0.03, "all methods but CCSD(T) on a cluster and RPBE": {"on_each_member's_sign": {"agree": 2, "disagree": 0}, "on_each_pair's_order": {"agree": 0, "disagree": 0, "too_close_to_tell": 1}}, "all methods": {"on_each_member's_sign": {"agree": 2, "disagree": 0}, "on_each_pair's_order": {"agree": 0, "disagree": 1}}, "HSE06-D3(BJ) against r²SCAN+rVV10": {"on_each_member's_sign": {"agree": 2, "disagree": 0}, "on_each_pair's_order": {"agree": 0, "disagree": 0, "too_close_to_tell": 1}, "mean_difference": 0.19, "mean_absolute_difference_as_percent_of_the_mean_size": 135.7, "mean_absolute_difference_in_changes_between_members_as_percent_of_their_mean_size": 133.3}, "rev-vdW-DF2 against r²SCAN+rVV10": {"on_each_member's_sign": {"agree": 2, "disagree": 0}, "on_each_pair's_order": {"agree": 0, "disagree": 0, "too_close_to_tell": 1}, "mean_difference": 0.065, "mean_absolute_difference_as_percent_of_the_mean_size": 46.4, "mean_absolute_difference_in_changes_between_members_as_percent_of_their_mean_size": 50.0}, "ωB97M-V against r²SCAN+rVV10": {"on_each_member's_sign": {"agree": 2, "disagree": 0}, "on_each_pair's_order": {"agree": 1, "disagree": 0}, "mean_difference": 0.185, "mean_absolute_difference_as_percent_of_the_mean_size": 132.1, "mean_absolute_difference_in_changes_between_members_as_percent_of_their_mean_size": 16.7}, "CCSD(T) on a cluster against r²SCAN+rVV10": {"on_each_member's_sign": {"agree": 2, "disagree": 0}, "on_each_pair's_order": {"agree": 1, "disagree": 0}, "mean_difference": 0.24, "mean_absolute_difference_as_percent_of_the_mean_size": 171.4, "mean_absolute_difference_in_changes_between_members_as_percent_of_their_mean_size": 33.3}, "RPBE against r²SCAN+rVV10": {"on_each_member's_sign": {"agree": 2, "disagree": 0}, "on_each_pair's_order": {"agree": 0, "disagree": 1}, "mean_difference": 0.425, "mean_absolute_difference_as_percent_of_the_mean_size": 303.6, "mean_absolute_difference_in_changes_between_members_as_percent_of_their_mean_size": 383.3}}}, {"quantity": "the largest rise on the whole way from the reactants to the products, any desorption included, in eV", "methods_and_checks": ["Plane-wave PAW DFT on slabs in the DFT code, with no zero-point terms. A learned potential proposed the structures, r²SCAN+rVV10 converged them, and any other method is a single point on those. This sort of step missed our check against measurements. Against 4 measured apparent activation energies, of silanes with silica's OH and of water with Al–CH₃, with zero-point terms added, r²SCAN+rVV10 was off by 0.27 eV on average (31% of their mean size), and too low in 2. On the same structures the error was 0.26 eV (30%) in HSE06-D3(BJ), 0.28 eV (33%) in rev-vdW-DF2, 0.48 eV (56%) in RPBE. Of 5 differences over 0.3 eV between those cases, r²SCAN+rVV10 had the right sign in 3, and was off by 0.45 eV (55%) on average. One reference was measured in supercritical CO₂, and one is our slope through two measured rates. No barrier of a metal precursor, or on a nitride, was checked. As a rough test of energies, one molecule's ligand exchanges in r²SCAN+rVV10 released this share of a whole cycle's measured heat, which includes the film's condensation: 72% for Al₂O₃. RPBE has no dispersion term, so can put a state that dispersion binds, as it does a large adsorbed molecule, far too high. The methods' agreement is therefore also counted without it. A value “on a cluster” is a hybrid's on the slab, corrected to the named method on a cluster that is cut from it, and so isn't independent of that hybrid's."], "members": [{"member": "none", "note": "Its own record lists a doubt.", "r²SCAN+rVV10": 0.8, "CCSD(T) on a cluster": 0.74, "HSE06-D3(BJ)": 0.68, "rev-vdW-DF2": 0.68, "RPBE": 0.48, "ωB97M-V": 0.68}, {"member": "one H₂O from the gas, which passes the proton on", "r²SCAN+rVV10": 1.49, "CCSD(T) on a cluster": 1.39, "HSE06-D3(BJ)": 1.29, "rev-vdW-DF2": 1.3, "RPBE": 0.65, "ωB97M-V": 1.39}], "agreement": {"margin": 0.03, "all methods but CCSD(T) on a cluster and RPBE": {"on_each_member's_sign": {"agree": 2, "disagree": 0}, "on_each_pair's_order": {"agree": 1, "disagree": 0}}, "all methods": {"on_each_member's_sign": {"agree": 2, "disagree": 0}, "on_each_pair's_order": {"agree": 1, "disagree": 0}}, "HSE06-D3(BJ) against r²SCAN+rVV10": {"on_each_member's_sign": {"agree": 2, "disagree": 0}, "on_each_pair's_order": {"agree": 1, "disagree": 0}, "mean_difference": -0.16, "mean_absolute_difference_as_percent_of_the_mean_size": 14.0, "mean_absolute_difference_in_changes_between_members_as_percent_of_their_mean_size": 11.6}, "rev-vdW-DF2 against r²SCAN+rVV10": {"on_each_member's_sign": {"agree": 2, "disagree": 0}, "on_each_pair's_order": {"agree": 1, "disagree": 0}, "mean_difference": -0.155, "mean_absolute_difference_as_percent_of_the_mean_size": 13.5, "mean_absolute_difference_in_changes_between_members_as_percent_of_their_mean_size": 10.1}, "ωB97M-V against r²SCAN+rVV10": {"on_each_member's_sign": {"agree": 2, "disagree": 0}, "on_each_pair's_order": {"agree": 1, "disagree": 0}, "mean_difference": -0.11, "mean_absolute_difference_as_percent_of_the_mean_size": 9.6, "mean_absolute_difference_in_changes_between_members_as_percent_of_their_mean_size": 2.9}, "CCSD(T) on a cluster against r²SCAN+rVV10": {"on_each_member's_sign": {"agree": 2, "disagree": 0}, "on_each_pair's_order": {"agree": 1, "disagree": 0}, "mean_difference": -0.08, "mean_absolute_difference_as_percent_of_the_mean_size": 7.0, "mean_absolute_difference_in_changes_between_members_as_percent_of_their_mean_size": 5.8}, "RPBE against r²SCAN+rVV10": {"on_each_member's_sign": {"agree": 2, "disagree": 0}, "on_each_pair's_order": {"agree": 1, "disagree": 0}, "mean_difference": -0.58, "mean_absolute_difference_as_percent_of_the_mean_size": 50.7, "mean_absolute_difference_in_changes_between_members_as_percent_of_their_mean_size": 75.4}}}, {"quantity": "the saddle's energy from the gas, in eV", "methods_and_checks": ["Plane-wave PAW DFT on slabs in the DFT code, with no zero-point terms. A learned potential proposed the structures, r²SCAN+rVV10 converged them, and any other method is a single point on those. This sort of step missed our check against measurements. Against 4 measured apparent activation energies, of silanes with silica's OH and of water with Al–CH₃, with zero-point terms added, r²SCAN+rVV10 was off by 0.27 eV on average (31% of their mean size), and too low in 2. On the same structures the error was 0.26 eV (30%) in HSE06-D3(BJ), 0.28 eV (33%) in rev-vdW-DF2, 0.48 eV (56%) in RPBE. Of 5 differences over 0.3 eV between those cases, r²SCAN+rVV10 had the right sign in 3, and was off by 0.45 eV (55%) on average. One reference was measured in supercritical CO₂, and one is our slope through two measured rates. No barrier of a metal precursor, or on a nitride, was checked. As a rough test of energies, one molecule's ligand exchanges in r²SCAN+rVV10 released this share of a whole cycle's measured heat, which includes the film's condensation: 72% for Al₂O₃. RPBE has no dispersion term, so can put a state that dispersion binds, as it does a large adsorbed molecule, far too high. The methods' agreement is therefore also counted without it. A value “on a cluster” is a hybrid's on the slab, corrected to the named method on a cluster that is cut from it, and so isn't independent of that hybrid's."], "members": [{"member": "none", "note": "Its own record lists a doubt.", "r²SCAN+rVV10": -0.62, "CCSD(T) on a cluster": -0.32, "HSE06-D3(BJ)": -0.41, "rev-vdW-DF2": -0.49, "RPBE": 0.14, "ωB97M-V": -0.37}, {"member": "one H₂O from the gas, which passes the proton on", "r²SCAN+rVV10": -1.14, "CCSD(T) on a cluster": -0.78, "HSE06-D3(BJ)": -0.86, "rev-vdW-DF2": -0.99, "RPBE": 0.04, "ωB97M-V": -0.83}], "agreement": {"margin": 0.03, "all methods but CCSD(T) on a cluster and RPBE": {"on_each_member's_sign": {"agree": 2, "disagree": 0}, "on_each_pair's_order": {"agree": 1, "disagree": 0}}, "all methods": {"on_each_member's_sign": {"agree": 0, "disagree": 2}, "on_each_pair's_order": {"agree": 1, "disagree": 0}}, "HSE06-D3(BJ) against r²SCAN+rVV10": {"on_each_member's_sign": {"agree": 2, "disagree": 0}, "on_each_pair's_order": {"agree": 1, "disagree": 0}, "mean_difference": 0.245, "mean_absolute_difference_as_percent_of_the_mean_size": 27.8, "mean_absolute_difference_in_changes_between_members_as_percent_of_their_mean_size": 13.5}, "rev-vdW-DF2 against r²SCAN+rVV10": {"on_each_member's_sign": {"agree": 2, "disagree": 0}, "on_each_pair's_order": {"agree": 1, "disagree": 0}, "mean_difference": 0.14, "mean_absolute_difference_as_percent_of_the_mean_size": 15.9, "mean_absolute_difference_in_changes_between_members_as_percent_of_their_mean_size": 3.8}, "ωB97M-V against r²SCAN+rVV10": {"on_each_member's_sign": {"agree": 2, "disagree": 0}, "on_each_pair's_order": {"agree": 1, "disagree": 0}, "mean_difference": 0.28, "mean_absolute_difference_as_percent_of_the_mean_size": 31.8, "mean_absolute_difference_in_changes_between_members_as_percent_of_their_mean_size": 11.5}, "CCSD(T) on a cluster against r²SCAN+rVV10": {"on_each_member's_sign": {"agree": 2, "disagree": 0}, "on_each_pair's_order": {"agree": 1, "disagree": 0}, "mean_difference": 0.33, "mean_absolute_difference_as_percent_of_the_mean_size": 37.5, "mean_absolute_difference_in_changes_between_members_as_percent_of_their_mean_size": 11.5}, "RPBE against r²SCAN+rVV10": {"on_each_member's_sign": {"agree": 0, "disagree": 2}, "on_each_pair's_order": {"agree": 1, "disagree": 0}, "mean_difference": 0.97, "mean_absolute_difference_as_percent_of_the_mean_size": 110.2, "mean_absolute_difference_in_changes_between_members_as_percent_of_their_mean_size": 80.8}}}, {"quantity": "the adsorption energy, in eV", "methods_and_checks": ["Plane-wave PAW DFT on slabs in the DFT code, with no zero-point terms. A learned potential proposed the structures, r²SCAN+rVV10 converged them, and any other method is a single point on those. This sort of step missed our check against measurements. Against 4 measured apparent activation energies, of silanes with silica's OH and of water with Al–CH₃, with zero-point terms added, r²SCAN+rVV10 was off by 0.27 eV on average (31% of their mean size), and too low in 2. On the same structures the error was 0.26 eV (30%) in HSE06-D3(BJ), 0.28 eV (33%) in rev-vdW-DF2, 0.48 eV (56%) in RPBE. Of 5 differences over 0.3 eV between those cases, r²SCAN+rVV10 had the right sign in 3, and was off by 0.45 eV (55%) on average. One reference was measured in supercritical CO₂, and one is our slope through two measured rates. No barrier of a metal precursor, or on a nitride, was checked. As a rough test of energies, one molecule's ligand exchanges in r²SCAN+rVV10 released this share of a whole cycle's measured heat, which includes the film's condensation: 72% for Al₂O₃. RPBE has no dispersion term, so can put a state that dispersion binds, as it does a large adsorbed molecule, far too high. The methods' agreement is therefore also counted without it. A value “on a cluster” is a hybrid's on the slab, corrected to the named method on a cluster that is cut from it, and so isn't independent of that hybrid's."], "members": [{"member": "none", "note": "Its own record lists a doubt.", "r²SCAN+rVV10": -0.78, "CCSD(T) on a cluster": -0.73, "HSE06-D3(BJ)": -0.73, "rev-vdW-DF2": -0.72, "RPBE": -0.34, "ωB97M-V": -0.72}, {"member": "one H₂O from the gas, which passes the proton on", "r²SCAN+rVV10": -1.25, "CCSD(T) on a cluster": -1.14, "HSE06-D3(BJ)": -1.19, "rev-vdW-DF2": -1.18, "RPBE": -0.61, "ωB97M-V": -1.13}], "agreement": {"margin": 0.03, "all methods but CCSD(T) on a cluster and RPBE": {"on_each_member's_sign": {"agree": 2, "disagree": 0}, "on_each_pair's_order": {"agree": 1, "disagree": 0}}, "all methods": {"on_each_member's_sign": {"agree": 2, "disagree": 0}, "on_each_pair's_order": {"agree": 1, "disagree": 0}}, "HSE06-D3(BJ) against r²SCAN+rVV10": {"on_each_member's_sign": {"agree": 2, "disagree": 0}, "on_each_pair's_order": {"agree": 1, "disagree": 0}, "mean_difference": 0.055, "mean_absolute_difference_as_percent_of_the_mean_size": 5.4, "mean_absolute_difference_in_changes_between_members_as_percent_of_their_mean_size": 2.1}, "rev-vdW-DF2 against r²SCAN+rVV10": {"on_each_member's_sign": {"agree": 2, "disagree": 0}, "on_each_pair's_order": {"agree": 1, "disagree": 0}, "mean_difference": 0.065, "mean_absolute_difference_as_percent_of_the_mean_size": 6.4, "mean_absolute_difference_in_changes_between_members_as_percent_of_their_mean_size": 2.1}, "ωB97M-V against r²SCAN+rVV10": {"on_each_member's_sign": {"agree": 2, "disagree": 0}, "on_each_pair's_order": {"agree": 1, "disagree": 0}, "mean_difference": 0.09, "mean_absolute_difference_as_percent_of_the_mean_size": 8.9, "mean_absolute_difference_in_changes_between_members_as_percent_of_their_mean_size": 12.8}, "CCSD(T) on a cluster against r²SCAN+rVV10": {"on_each_member's_sign": {"agree": 2, "disagree": 0}, "on_each_pair's_order": {"agree": 1, "disagree": 0}, "mean_difference": 0.08, "mean_absolute_difference_as_percent_of_the_mean_size": 7.9, "mean_absolute_difference_in_changes_between_members_as_percent_of_their_mean_size": 12.8}, "RPBE against r²SCAN+rVV10": {"on_each_member's_sign": {"agree": 2, "disagree": 0}, "on_each_pair's_order": {"agree": 1, "disagree": 0}, "mean_difference": 0.54, "mean_absolute_difference_as_percent_of_the_mean_size": 53.2, "mean_absolute_difference_in_changes_between_members_as_percent_of_their_mean_size": 42.6}}}, {"quantity": "the reaction energy, in eV", "methods_and_checks": ["Plane-wave PAW DFT on slabs in the DFT code, with no zero-point terms. A learned potential proposed the structures, r²SCAN+rVV10 converged them, and any other method is a single point on those. This sort of step missed our check against measurements. Against 4 measured apparent activation energies, of silanes with silica's OH and of water with Al–CH₃, with zero-point terms added, r²SCAN+rVV10 was off by 0.27 eV on average (31% of their mean size), and too low in 2. On the same structures the error was 0.26 eV (30%) in HSE06-D3(BJ), 0.28 eV (33%) in rev-vdW-DF2, 0.48 eV (56%) in RPBE. Of 5 differences over 0.3 eV between those cases, r²SCAN+rVV10 had the right sign in 3, and was off by 0.45 eV (55%) on average. One reference was measured in supercritical CO₂, and one is our slope through two measured rates. No barrier of a metal precursor, or on a nitride, was checked. As a rough test of energies, one molecule's ligand exchanges in r²SCAN+rVV10 released this share of a whole cycle's measured heat, which includes the film's condensation: 72% for Al₂O₃. RPBE has no dispersion term, so can put a state that dispersion binds, as it does a large adsorbed molecule, far too high. The methods' agreement is therefore also counted without it. A value “on a cluster” is a hybrid's on the slab, corrected to the named method on a cluster that is cut from it, and so isn't independent of that hybrid's."], "members": [{"member": "none", "note": "Its own record lists a doubt.", "r²SCAN+rVV10": -0.32, "HSE06-D3(BJ)": -0.24, "rev-vdW-DF2": -0.25, "RPBE": -0.59, "ωB97M-V": -0.29}, {"member": "one H₂O from the gas, which passes the proton on", "r²SCAN+rVV10": -0.32, "HSE06-D3(BJ)": -0.24, "rev-vdW-DF2": -0.25, "RPBE": -0.59, "ωB97M-V": -0.29}], "agreement": {"margin": 0.03, "all methods but RPBE": {"on_each_member's_sign": {"agree": 2, "disagree": 0}, "on_each_pair's_order": {"agree": 0, "disagree": 0, "too_close_to_tell": 1}}, "all methods": {"on_each_member's_sign": {"agree": 2, "disagree": 0}, "on_each_pair's_order": {"agree": 0, "disagree": 0, "too_close_to_tell": 1}}, "HSE06-D3(BJ) against r²SCAN+rVV10": {"on_each_member's_sign": {"agree": 2, "disagree": 0}, "on_each_pair's_order": {"agree": 0, "disagree": 0, "too_close_to_tell": 1}, "mean_difference": 0.08, "mean_absolute_difference_as_percent_of_the_mean_size": 25.0, "mean_absolute_difference_in_changes_between_members_as_percent_of_their_mean_size": null}, "rev-vdW-DF2 against r²SCAN+rVV10": {"on_each_member's_sign": {"agree": 2, "disagree": 0}, "on_each_pair's_order": {"agree": 0, "disagree": 0, "too_close_to_tell": 1}, "mean_difference": 0.07, "mean_absolute_difference_as_percent_of_the_mean_size": 21.9, "mean_absolute_difference_in_changes_between_members_as_percent_of_their_mean_size": null}, "ωB97M-V against r²SCAN+rVV10": {"on_each_member's_sign": {"agree": 2, "disagree": 0}, "on_each_pair's_order": {"agree": 0, "disagree": 0, "too_close_to_tell": 1}, "mean_difference": 0.03, "mean_absolute_difference_as_percent_of_the_mean_size": 9.4, "mean_absolute_difference_in_changes_between_members_as_percent_of_their_mean_size": null}, "RPBE against r²SCAN+rVV10": {"on_each_member's_sign": {"agree": 2, "disagree": 0}, "on_each_pair's_order": {"agree": 0, "disagree": 0, "too_close_to_tell": 1}, "mean_difference": -0.27, "mean_absolute_difference_as_percent_of_the_mean_size": 84.4, "mean_absolute_difference_in_changes_between_members_as_percent_of_their_mean_size": null}}}]}